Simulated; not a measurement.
{"property": "hyperfine couplings of a paramagnetic defect, as ESR and ENDOR would see them", "host": "tetragonal SrTiO₃", "formula": "SrTiO3", "defect": "Na on a site of Sr next to Sc on a site of Ti", "symbol": "Na_Sr–Sc_Ti", "charge": -1, "spin_S": "1/2", "method": "Every coupling is calculated by DFT, and not measured, in the plane-wave PAW program VASP 6.6.1 (a patched build), with the tensors as in Szász, Hornos, Marsman and Gali (Phys. Rev. B 88, 075202). Each is under its method's name: the screened hybrid HSE06; DD-PBE0, an unscreened hybrid with a share of 1/ε∞ = 0.177 of exact exchange (with ε∞ from r²SCAN in our DFT code); the meta-GGA r²SCAN; or the GGA PBEsol. With less exact exchange a trapped carrier tends to spread further. The cell has 130 sites, on r²SCAN's lattice from our DFT code, with the Γ point alone, a cutoff of 400 eV and the PAW files Na_pv, O, Sc_sv, Sr_sv_GW and Ti_sv. The starting structure and the spin came from an earlier search over sites, shapes and spins, in r²SCAN and HSE06 in our DFT code. HSE06 relaxed it at that spin, aiming at forces under 0.05 eV/Å. Each method was then made self-consistent at that one structure and spin, from HSE06's orbitals. The contact term includes VASP's perturbative term for the core's polarisation at O, Sc and Ti, which VASP finds with a GGA's potential in every method. It leaves out the frozen core's polarisation at Na and Sr. The calculation is scalar-relativistic, with no spin–orbit coupling, and so has no g shift and no orbital term. It has no vibrations either. Nuclear spins, moments and abundances are from EasySpin's table, after Stone (IAEA INDC(NDS)-0658 and 0650).", "lab_check": "For nuclei other than transition-metal guests' own, the method passed its check against 73 measured couplings of 45 centres: HSE06's median error in a coupling's size was 7%, with 65 within 30%. DD-PBE0's was 7%, r²SCAN's 10% and PBEsol's 19%. HSE06's median error in 16 measured quadrupole couplings' sizes was 8%, and 58 of 71 centres had the point group of their source's model. Signs weren't checked, and many of the measured values were read from abstracts or from others' tables. Another 8 measured centres have no finished calculation.", "known_error": "In tests in HSE06 on a few centres, the largest coupling of the atom with the most spin changed by up to 7% in a cell twice as large (5 centres, in SiC, AlN, Si₃N₄ and HfO₂), by up to 3% with a higher cutoff and finer grids (9 centres), and by under 1% when relaxed further (10). In the first two of those tests, weaker couplings changed by up to 11% and 6%. All of those were at the Γ point. For five more centres in smaller cells of InGaZnO₄, In₂O₃ and ZnO, three of them at a mean-value point, the higher cutoff and finer grids changed none by over 4%. In narrower gaps the spin reaches further, and the errors are larger: for Se⁺ in Si, in PBEsol, 512 sites on a mesh changed the nearest Si's coupling by about 20%, and a weaker one by over a factor of two. Each PAW file was tested on a few small radicals or free ions, against all-electron X2C in PySCF in the same functional, with the coupling's operator by our own code. Each isotope below has VASP's error in a for the worst test with s-like spin, and for the worst with pure p or d spin, whose a comes from polarisation alone, where there was such a test. Those errors are percentages of the all-electron HSE06 value, and a positive one lies on the side away from zero. With p or d spin, much of r²SCAN's and PBEsol's difference from HSE06 in a is this error in the core's treatment, so b and the atoms' spins compare the functionals more fairly. The field gradients weren't tested in that way. Quadrupole couplings of B, Zn, Ga, Ge and In may be somewhat off. Searching 61 defects again, with three times the random moves, found a lower state at 7 of their 183 stable charges (4%).", "definitions": "Couplings are for H = S·A·I, with the state's whole spin S, and include the sign of the isotope's magnetic moment. The isotropic part a is the contact term. The axial part b is half of the dipolar principal value of largest size, so an axial tensor has a + 2b along its axis and a − b across it. At g = 2, 28.0 MHz splits a line by 1 mT. Vzz is the electric field gradient's principal value of largest size, and η is |Vxx − Vyy|/|Vzz|. In the methods other than HSE06, b and Vzz are from the principal values whose axes lie nearest to HSE06's. An atom's spin is the net spin, in electrons, of all the space that is nearer to it than to any other atom, so a vacancy's is shared among its neighbours. The parts by angular momentum are those within its PAW sphere, which misses much of a diffuse orbital and can take in some of a neighbour's. Places are in Å from the defect's middle. They and the axes are in the Cartesian frame of the primitive cell below. A small v is a vacancy.", "notes": ["In the search this charge was never the lowest, at any Fermi level in the gap, so it would be seen only out of equilibrium, as after light or irradiation.", "A list of an atom's neighbours stops at twelve, so more can lie within its range of lengths.", "In the search for starts, HSE06's perfect cell of this host gained energy by distorting, so some of the distortion here may be the host's own."], "structure_in_HSE06": {"in_words": "One Sc lies on a 6-fold site of Ti, with 6 O at 2.03 to 2.09 Å. One Na lies on a 12-fold site of Sr, with 12 O at 2.52 to 3.12 Å. Those two atoms are 3.46 Å apart.", "atoms_as_element_x_y_z_spin": ["Sc -1.42 0.03 0.99 0.00", "Na 1.42 -0.03 -0.99 0.00", "O -0.17 1.62 1.13 0.00", "O 0.04 -1.37 1.21 0.00", "O -1.27 0.08 -1.06 0.14", "O -2.80 -1.51 0.95 0.01", "O -3.03 1.34 0.92 0.00", "O -1.59 0.07 3.07 0.00", "O 2.56 -1.28 -2.86 0.00", "O 2.57 1.33 1.00 0.00", "O 4.12 -0.02 -0.90 0.00", "O 1.21 -2.73 -0.90 0.00", "O -0.03 1.32 -2.88 0.72", "O 2.76 1.52 -2.80 0.00", "O 2.78 -1.48 1.07 0.00", "O 1.21 2.86 -0.93 0.03", "O -0.23 -1.50 -3.02 0.00", "Ti 1.33 -2.67 0.96 0.00", "Ti 4.09 0.01 -2.93 0.00", "Ti 1.34 -2.71 -2.92 0.00", "Ti 4.10 0.02 0.97 0.00", "Ti 1.30 2.70 0.97 0.00", "Sr -1.45 2.78 -0.96 0.00", "Sr 1.34 0.02 2.97 0.00", "Sr -1.43 -2.75 2.95 0.00", "Ti 1.42 2.81 -2.88 -0.03"]}, "spin_on_all_atoms_by_element": {"HSE06": {"Na": 0.0, "O": 1.08, "Sc": 0.0, "Sr": -0.01, "Ti": -0.07}, "DD-PBE0": {"Na": 0.0, "O": 1.08, "Sc": 0.0, "Sr": -0.01, "Ti": -0.07}, "r²SCAN": {"Na": 0.0, "O": 1.09, "Sc": 0.0, "Sr": -0.01, "Ti": -0.07}, "PBEsol": {"Na": 0.0, "O": 1.08, "Sc": 0.0, "Sr": -0.01, "Ti": -0.07}}, "isotopes": {"²³Na": {"I": "3/2", "γ/2π_MHz/T": 11.269, "Q_barn": 0.104, "natural_abundance_percent": 100.0, "tests_on_radicals": {"with s-like spin": {"all_electron_a_in_HSE06_MHz": 877, "VASP's_error_percent": {"HSE06": -3, "r²SCAN": -13, "PBEsol": -3}}}}, "⁴⁵Sc": {"I": "7/2", "γ/2π_MHz/T": 10.359, "Q_barn": -0.22, "natural_abundance_percent": 100.0, "tests_on_radicals": {"with pure d spin": {"all_electron_a_in_HSE06_MHz": -230, "VASP's_error_percent": {"HSE06": 3, "r²SCAN": -24, "PBEsol": 4}}, "with s-like spin": {"all_electron_a_in_HSE06_MHz": 1569, "VASP's_error_percent": {"HSE06": -4, "r²SCAN": 1, "PBEsol": -4}}, "VASP's_error_in_b_in_HSE06_percent": 13}}, "¹⁷O": {"I": "5/2", "γ/2π_MHz/T": -5.774, "Q_barn": -0.0256, "natural_abundance_percent": 0.038, "tests_on_radicals": {"with s-like spin": {"all_electron_a_in_HSE06_MHz": -275, "VASP's_error_percent": {"HSE06": 3, "r²SCAN": 15, "PBEsol": 6}}, "with pure p spin": {"all_electron_a_in_HSE06_MHz": -58.8, "VASP's_error_percent": {"HSE06": 5, "r²SCAN": 69, "PBEsol": 19}}, "VASP's_error_in_b_in_HSE06_percent": 2}}, "⁴⁷Ti": {"I": "5/2", "γ/2π_MHz/T": -2.404, "Q_barn": 0.302, "natural_abundance_percent": 7.44, "tests_on_radicals": {"with pure d spin": {"all_electron_a_in_HSE06_MHz": 54.8, "VASP's_error_percent": {"HSE06": 21, "r²SCAN": -7}}, "with s-like spin": {"all_electron_a_in_HSE06_MHz": -40.1, "VASP's_error_percent": {"HSE06": -18, "r²SCAN": 28, "PBEsol": -20}}, "VASP's_error_in_b_in_HSE06_percent": 6}}, "⁸⁷Sr": {"I": "9/2", "γ/2π_MHz/T": -1.851, "Q_barn": 0.305, "natural_abundance_percent": 7.0, "tests_on_radicals": {"with s-like spin": {"all_electron_a_in_HSE06_MHz": -405, "VASP's_error_percent": {"HSE06": -2, "r²SCAN": 24, "PBEsol": -1}}, "VASP's_error_in_b_in_HSE06_percent": 8}}}, "about_the_shells": "No symmetry was imposed on the runs. The approximate point group has those of the crystal's operations that keep the nearby atoms within 0.07 Å (0.2 Å in a flexible network, if its bonds match), and the main spins and their couplings within 15%, in HSE06 or on a mesh if one was run. Spins and tensors are averaged over it, since the supercell and its k-point often have less symmetry than the defect. Where they split like nuclei by more than that, the group found is too low. A shell is the nuclei of one element that lie about as far from the defect's middle and whose principal values match within about 5% of the largest, by symmetry or by chance. Its values are their mean, and its place, neighbours and axis are those of one of them. Only the defect's own atoms, those with the most spin and the most strongly coupled are given, and none that lies nearly as close to the defect's image in the next cell. The values are for one frozen structure, whose spin can be gathered on fewer atoms than ESR finds. A real centre that hops or tunnels between like distortions shows their average, and one on another of the host's sites may differ.", "approximate_point_group": "C1", "shells": [{"nucleus": "²³Na", "count": 1, "role": "the defect's own", "place_Å": "1.42 -0.03 -0.99", "from_the_nearest_atom_with_the_most_spin_Å": 2.74, "neighbours": "9 O at 2.52 to 2.89 Å", "spin_on_each_atom": {"HSE06": -0.002, "DD-PBE0": -0.002, "r²SCAN": -0.002, "PBEsol": -0.001}, "spin_in_its_sphere_in_HSE06": {"s": -0.001}, "isotropic_a_MHz": {"HSE06": -4.52, "DD-PBE0": -4.42, "r²SCAN": -3.89, "PBEsol": -2.97}, "axial_b_MHz": {"HSE06": 0.72, "DD-PBE0": 0.65, "r²SCAN": 0.55, "PBEsol": 0.45}, "principal_values_in_HSE06_MHz": [-5.32, -5.16, -3.09], "axis_of_b_in_HSE06": "0.49 -0.51 0.71", "quadrupole_coupling_eQVzz/h_MHz": {"HSE06": 0.86, "DD-PBE0": 0.78, "r²SCAN": 0.71, "PBEsol": 0.57}, "η_in_HSE06": 0.54}, {"nucleus": "⁴⁵Sc", "count": 1, "role": "the defect's own", "place_Å": "-1.42 0.03 0.99", "from_the_nearest_atom_with_the_most_spin_Å": 4.32, "neighbours": "6 O at 2.03 to 2.09 Å", "spin_on_each_atom": {"HSE06": 0.0, "DD-PBE0": 0.0, "r²SCAN": -0.001, "PBEsol": -0.001}, "spin_in_its_sphere_in_HSE06": {"p": 0.001, "d": -0.001}, "isotropic_a_MHz": {"HSE06": 2.27, "DD-PBE0": 2.33, "r²SCAN": 1.54, "PBEsol": 1.34}, "core's_part_of_a_in_HSE06_MHz": 0.11, "axial_b_MHz": {"HSE06": 1.31, "DD-PBE0": 1.37, "r²SCAN": 1.28, "PBEsol": 1.07}, "principal_values_in_HSE06_MHz": [4.88, 0.97, 0.94], "axis_of_b_in_HSE06": "0.10 0.10 0.99", "quadrupole_coupling_eQVzz/h_MHz": {"HSE06": 5.5, "DD-PBE0": 5.54, "r²SCAN": 5.45, "PBEsol": 5.2}, "η_in_HSE06": 0.88}, {"nucleus": "¹⁷O", "count": 1, "role": "the one with the most spin in HSE06", "place_Å": "-0.03 1.32 -2.88", "neighbours": "2 Ti at 2.05 to 2.07 Å, 1 Na at 2.74 Å and 2 Sr at 2.74 to 2.81 Å", "spin_on_each_atom": {"HSE06": 0.722, "DD-PBE0": 0.662, "r²SCAN": 0.588, "PBEsol": 0.453}, "spin_in_its_sphere_in_HSE06": {"s": 0.011, "p": 0.595}, "isotropic_a_MHz": {"HSE06": -42.4, "DD-PBE0": -34.6, "r²SCAN": -70.5, "PBEsol": -17.9}, "core's_part_of_a_in_HSE06_MHz": 94.5, "axial_b_MHz": {"HSE06": -109, "DD-PBE0": -101, "r²SCAN": -89.7, "PBEsol": -66.9}, "principal_values_in_HSE06_MHz": [-261, 67.1, 66.7], "axis_of_b_in_HSE06": "-0.01 -0.23 0.97", "quadrupole_coupling_eQVzz/h_MHz": {"HSE06": -12.5, "DD-PBE0": -11.3, "r²SCAN": -9.65, "PBEsol": -6.61}, "η_in_HSE06": 0.23}, {"nucleus": "¹⁷O", "count": 1, "place_Å": "-1.27 0.08 -1.06", "from_the_nearest_atom_with_the_most_spin_Å": 2.53, "neighbours": "1 Ti at 1.88 Å, 1 Sc at 2.06 Å, 1 Na at 2.70 Å and 2 Sr at 2.70 to 2.87 Å", "spin_on_each_atom": {"HSE06": 0.142, "DD-PBE0": 0.155, "r²SCAN": 0.156, "PBEsol": 0.147}, "spin_in_its_sphere_in_HSE06": {"s": 0.004, "p": 0.125}, "isotropic_a_MHz": {"HSE06": -22.8, "DD-PBE0": -19.9, "r²SCAN": -27.5, "PBEsol": -12.3}, "core's_part_of_a_in_HSE06_MHz": 20.3, "axial_b_MHz": {"HSE06": -23.3, "DD-PBE0": -24.9, "r²SCAN": -24.8, "PBEsol": -22.2}, "principal_values_in_HSE06_MHz": [-69.4, 0.82, 0.13], "axis_of_b_in_HSE06": "0.71 0.56 -0.41", "quadrupole_coupling_eQVzz/h_MHz": {"HSE06": -2.73, "DD-PBE0": -2.92, "r²SCAN": -2.86, "PBEsol": -2.62}, "η_in_HSE06": 0.08}, {"nucleus": "¹⁷O", "count": 1, "place_Å": "1.20 2.63 -4.76", "from_the_nearest_atom_with_the_most_spin_Å": 2.6, "neighbours": "2 Ti at 1.90 to 2.08 Å and 2 Sr at 2.64 to 2.67 Å", "spin_on_each_atom": {"HSE06": 0.11, "DD-PBE0": 0.123, "r²SCAN": 0.128, "PBEsol": 0.128}, "spin_in_its_sphere_in_HSE06": {"s": 0.003, "p": 0.099}, "isotropic_a_MHz": {"HSE06": -16.5, "DD-PBE0": -14.3, "r²SCAN": -20.9, "PBEsol": -8.78}, "core's_part_of_a_in_HSE06_MHz": 16.1, "axial_b_MHz": {"HSE06": -18.5, "DD-PBE0": -20.2, "r²SCAN": -20.7, "PBEsol": -19.5}, "principal_values_in_HSE06_MHz": [-53.4, 2.2, 1.82], "axis_of_b_in_HSE06": "0.65 0.64 -0.41", "quadrupole_coupling_eQVzz/h_MHz": {"HSE06": -2.21, "DD-PBE0": -2.31, "r²SCAN": -2.24, "PBEsol": -2.05}, "η_in_HSE06": 0.71}, {"nucleus": "¹⁷O", "count": 1, "place_Å": "-1.51 0.15 -4.82", "from_the_nearest_atom_with_the_most_spin_Å": 2.7, "neighbours": "2 Ti at 1.92 to 2.01 Å and 2 Sr at 2.65 to 2.71 Å", "spin_on_each_atom": {"HSE06": 0.037, "DD-PBE0": 0.042, "r²SCAN": 0.049, "PBEsol": 0.055}, "spin_in_its_sphere_in_HSE06": {"s": 0.001, "p": 0.034}, "isotropic_a_MHz": {"HSE06": -5.71, "DD-PBE0": -4.8, "r²SCAN": -7.35, "PBEsol": -3.13}, "core's_part_of_a_in_HSE06_MHz": 5.62, "axial_b_MHz": {"HSE06": -6.7, "DD-PBE0": -7.31, "r²SCAN": -8.3, "PBEsol": -8.71}, "principal_values_in_HSE06_MHz": [-19.1, 1.13, 0.84], "axis_of_b_in_HSE06": "0.68 0.55 0.49", "quadrupole_coupling_eQVzz/h_MHz": {"HSE06": -1.45, "DD-PBE0": -1.4, "r²SCAN": -1.36, "PBEsol": -1.27}, "η_in_HSE06": 0.62}, {"nucleus": "⁴⁷Ti", "count": 1, "place_Å": "-1.50 -0.10 -2.91", "from_the_nearest_atom_with_the_most_spin_Å": 2.05, "neighbours": "6 O at 1.86 to 2.07 Å", "spin_on_each_atom": {"HSE06": -0.03, "DD-PBE0": -0.028, "r²SCAN": -0.027, "PBEsol": -0.021}, "spin_in_its_sphere_in_HSE06": {"s": -0.002, "p": -0.003, "d": -0.028}, "isotropic_a_MHz": {"HSE06": 3.56, "DD-PBE0": 3.23, "r²SCAN": 4.67, "PBEsol": 2.41}, "core's_part_of_a_in_HSE06_MHz": -1.46, "axial_b_MHz": {"HSE06": -0.21, "DD-PBE0": -0.18, "r²SCAN": -0.18, "PBEsol": -0.07}, "principal_values_in_HSE06_MHz": [3.88, 3.68, 3.14], "axis_of_b_in_HSE06": "-0.62 0.77 0.12", "quadrupole_coupling_eQVzz/h_MHz": {"HSE06": -30.1, "DD-PBE0": -28.9, "r²SCAN": -27.9, "PBEsol": -25.7}, "η_in_HSE06": 0.32}, {"nucleus": "⁸⁷Sr", "count": 1, "place_Å": "-1.46 2.80 -4.88", "from_the_nearest_atom_with_the_most_spin_Å": 2.87, "neighbours": "12 O at 2.63 to 2.88 Å", "spin_on_each_atom": {"HSE06": -0.002, "DD-PBE0": -0.002, "r²SCAN": -0.002, "PBEsol": -0.001}, "spin_in_its_sphere_in_HSE06": {"s": -0.002, "d": -0.002}, "isotropic_a_MHz": {"HSE06": 3.04, "DD-PBE0": 2.98, "r²SCAN": 3.44, "PBEsol": 2.05}, "axial_b_MHz": {"HSE06": -0.19, "DD-PBE0": -0.16, "r²SCAN": -0.13, "PBEsol": -0.08}, "principal_values_in_HSE06_MHz": [3.31, 3.16, 2.65], "axis_of_b_in_HSE06": "0.03 -0.45 0.89", "quadrupole_coupling_eQVzz/h_MHz": {"HSE06": 6.26, "DD-PBE0": 6.54, "r²SCAN": 7.28, "PBEsol": 8.11}, "η_in_HSE06": 0.39}], "agreement_between_methods": {"about": "Each is against HSE06. The overlap is 1 − Σ|s − s′|/Σ(|s| + |s′|) over all atoms, and is 1 where their spins are the same. The counts and the mean are over the shells above that have a principal value of 5 MHz or more in HSE06, and the mean is of the changes' sizes, in the principal value whose axis lies nearest to that of HSE06's largest.", "DD-PBE0": {"overlap_of_the_atoms'_spins": 0.95, "shells_with_the_same_sign_of_a": "5 of 5", "same_strongest_shell": true, "mean_change_in_the_largest_principal_value_percent": 3}, "r²SCAN": {"overlap_of_the_atoms'_spins": 0.87, "shells_with_the_same_sign_of_a": "5 of 5", "same_strongest_shell": true, "mean_change_in_the_largest_principal_value_percent": 14}, "PBEsol": {"overlap_of_the_atoms'_spins": 0.75, "shells_with_the_same_sign_of_a": "5 of 5", "same_strongest_shell": true, "mean_change_in_the_largest_principal_value_percent": 22}}, "host_crystal": {"space_group": "I4/mcm", "primitive_cell_Å": ["-5.5178 0.0000 0.0000", "0.0000 -5.5178 0.0000", "2.7589 2.7589 3.9129"], "supercell_matrix": [[-2, 1, 0], [-1, -1, 1], [2, 1, 3]], "nearest_image_Å": 12.3}, "run_times": ["a rough start in PBEsol or PBEsol+U, an HSE06 relaxation, and the couplings in HSE06 and then in the three other methods, in VASP (130 atoms): 2,875 s on 16 vCPUs (Intel Xeon)."]}